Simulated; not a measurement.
{"material": "amorphous Ge₃₀Se₆₁Te₉", "nominal_atomic_percent": {"Ge": 30.0, "Se": 61.0, "Te": 9.0}, "how_its_cells_were_made": "A learned potential (a NEP) cooled 6 melts of about 100 atoms (starting temperature 1200 K) at 0.7 K/ps, under 0.3 GPa, and another, PET-MAD, annealed them. VASP, in r²SCAN+rVV10 without spin, then relaxed each glass's atoms and volume at 0 K. The melts were cooled under a load, which was chosen to bring six trial glasses near their measured densities. So fast a quench leaves more disorder than a real glass has, and the composition may really crystallise or unmix.", "cell": "Number 4 of 6. One cell's values scatter about the glass's.", "atoms_in_the_cell": {"Ge": 30, "Se": 61, "Te": 9}, "structure": {"method": "A learned potential's quench, last relaxed in r²SCAN+rVV10 by our DFT code.", "cubic_cell_side_angstrom": 14.529, "positions_angstrom": {"Ge": [[13.79, 12.41, 8.61], [5.91, 8.99, 8.31], [9.74, 3.28, 5.3], [6.59, 8.5, 0.96], [3.82, 9.49, 2.96], [11.9, 11.62, 3.19], [0.19, 1.63, 9.72], [9.63, 9.02, 2.4], [3.26, 8.36, 14.09], [8.53, 8.06, 9.63], [11.41, 7.57, 11.68], [4.3, 1.19, 6.84], [6.95, 11.13, 3.46], [12.32, 5.72, 13.89], [5.54, 13.82, 12.41], [5.17, 3.32, 0.42], [7.09, 2.31, 11.47], [2.08, 4.15, 6.87], [11.6, 6.73, 4.72], [7.27, 2.86, 7.84], [14.04, 2.44, 12.8], [1.44, 12.99, 5.96], [0.08, 12.94, 2.46], [4.37, 10.54, 11.33], [3.36, 7.35, 5.92], [6.19, 3.04, 4.27], [11.74, 6.68, 8.26], [11.95, 14.35, 11.04], [1.94, 4.73, 0.2], [13.26, 3.89, 5.74]], "Se": [[14.43, 4.81, 12.98], [5.6, 8.12, 6.12], [11.08, 11.49, 5.42], [1.78, 3.16, 1.8], [5.46, 7.56, 13.66], [6.44, 4.41, 6.2], [6.83, 4.05, 9.85], [11.78, 8.12, 2.83], [13.88, 13.86, 6.75], [1.65, 7.03, 0.73], [1.05, 10.97, 8.97], [3.07, 5.19, 5.0], [11.85, 8.25, 6.53], [1.85, 13.82, 3.77], [6.44, 0.65, 7.69], [12.46, 13.91, 2.78], [2.62, 8.95, 11.88], [5.27, 7.66, 2.76], [10.83, 5.3, 12.1], [4.35, 1.54, 4.49], [2.65, 7.41, 8.18], [9.58, 9.04, 11.52], [9.6, 2.58, 7.57], [11.82, 2.4, 4.6], [4.69, 11.22, 4.28], [13.26, 1.41, 0.23], [11.62, 11.59, 9.04], [4.34, 10.63, 8.93], [13.01, 7.8, 9.92], [12.38, 2.24, 11.01], [3.5, 12.62, 12.08], [10.27, 11.15, 1.52], [3.84, 4.55, 13.37], [6.56, 10.34, 12.16], [14.08, 10.69, 2.94], [8.34, 2.04, 3.83], [9.57, 6.04, 8.94], [2.98, 10.31, 0.89], [8.16, 9.77, 8.04], [8.71, 7.45, 0.89], [1.53, 1.86, 11.83], [6.09, 14.28, 0.16], [8.28, 9.28, 4.3], [12.61, 4.42, 7.98], [4.94, 1.32, 11.36], [7.32, 12.97, 4.92], [0.91, 5.8, 8.16], [10.75, 13.77, 9.02], [11.64, 4.73, 1.4], [8.78, 0.83, 10.94], [3.28, 13.64, 7.35], [12.58, 8.08, 13.69], [2.05, 8.47, 4.18], [0.61, 2.53, 5.94], [6.29, 7.33, 9.95], [14.26, 13.75, 10.57], [13.73, 5.74, 4.39], [5.65, 4.54, 2.47], [9.5, 5.65, 4.96], [3.47, 2.91, 8.31], [0.81, 13.3, 0.21]], "Te": [[1.4, 10.41, 6.48], [7.55, 12.66, 11.28], [11.0, 2.58, 0.22], [11.29, 12.99, 13.18], [13.67, 11.74, 13.61], [6.75, 11.09, 0.84], [7.47, 3.52, 13.77], [9.77, 13.63, 5.11], [3.95, 1.07, 0.85]]}}, "density": {"method": "The volume that VASP's r²SCAN+rVV10 gave after the learned potential's quench.", "known_error": "It was about 4% under the measured density in 32 chalcogenide glasses and films.", "g_per_cm3": 4.41}, "thermal_conductivity": {"method": "Calculated by the harmonic theory of Allen and Feldman, in r²SCAN+rVV10 without spin, by our plane-wave PAW DFT code. That relaxed the cell's atoms again at its volume, to 0.003 eV/Å, and found its force constants by perturbation theory, at 300 eV and Γ. They were interpolated to 4×4×4 wavevectors, with the long-ranged forces of the Born charges. A mode's diffusivity sums its couplings to the others by the heat flux, and we gave that sum's delta function a Gaussian's standard deviation of 0.39 meV, which is four spacings of the lower half of the modes. The modes have Bose–Einstein statistics, and the structure is frozen at every temperature. Anharmonicity, the long free paths of sound waves, any electrons' heat and a film's interfaces are left out.", "known_error": "It usually reads low, and it failed its check on changes. For about 35 chalcogenide glasses and films at room temperature, it gave a median of about 0.75 of the measured value, and 0.6 to 1.15 for eight in ten. Most bulk selenides read about 0.7, as did Ge₂Sb₂Te₅, the best-measured film, while one laboratory's films and two Te-rich glasses mostly read high. It followed the changes among bulk Ge–Ga–Se glasses, but among like tellurides it did worse than assuming none. Other temperatures are unchecked, and many such glasses soften or crystallise below 600 K.", "at_300_k_w_per_m_k": 0.145, "along_x_y_and_z_at_300_k_w_per_m_k": [0.155, 0.135, 0.145], "by_temperature_w_per_m_k": {"100 K": 0.128, "150 K": 0.137, "200 K": 0.142, "250 K": 0.144, "300 K": 0.145, "400 K": 0.147, "500 K": 0.147, "600 K": 0.148}}, "dielectric_response": {"method": "Perturbation theory in r²SCAN+rVV10 by our DFT code, on one shifted k-point, with the ions' part from the harmonic modes at Γ. One soft mode can dominate that part in a cell.", "known_error": "These weren't checked against measurements, and defect levels in a quenched cell's gap can inflate them. In 99 chalcogenide cells the electronic constant was a median 6% above that of a method in VASP, and the static one 9%.", "electronic_dielectric_constant": 6.82, "static_dielectric_constant": 9.96, "mean_born_charges_e": {"Ge": 2.38, "Se": -1.23, "Te": 0.37}}, "run_times": ["r²SCAN+rVV10 relaxation, perturbation theory with a field and Allen–Feldman sums in our DFT code (100 atoms): 1,062 s on 16 vCPUs (AMD EPYC)."]}